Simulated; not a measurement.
{"formula": "RaF2", "space_group": "Fm-3m", "property": "band gap", "method": {"name": "HSE06, without phonons or spin–orbit coupling, but for the values that name the coupling", "program": "dft", "known_error": "In our tests on 19 halides to which it gave over 6 eV, HSE06 was 2 eV narrower than the measured gap on average."}, "notes": ["HSE06's band edges were sought on its k-mesh, at points where the ground state's bands lie at or near their edges, and where its own levels pointed to a narrower gap. So a place that symmetry doesn't fix is usually taken from those bands, and is only rough.", "The change that spin–orbit coupling makes to the gap is from HSE06 made self-consistent with it.", "Coordinates of k are in the reciprocal axes of the conventional cell.", "The remaining notes are on the crystal's structure and ground state.", "Nearly all the compounds of Ra from which the hull is built are copies of like elements' compounds, so a missing competing phase is likelier than usual."], "structure": {"cell": {"a": 6.391}, "sites": [["Ra", "4a", 0, 0, 0], ["F", "8c", 0.25, 0.25, 0.25]], "relaxed_in": "r²SCAN", "starting_structure": "a measured one from the Crystallography Open Database"}, "values": {"band_gap_eV": 7.9, "gap_type": "indirect", "valence_top_at": "near k = (0.48, 0.48, 0)", "conduction_bottom_at": "Γ", "least_direct_gap_eV": 8.08, "least_direct_gap_at": "Γ", "band_gap_with_spin_orbit_eV": 7.6, "least_direct_gap_with_spin_orbit_eV": 7.94}, "ground_state": {"method": "r²SCAN", "program": "dft", "energy_above_hull_meV_per_atom": 0, "band_gap_eV": 6.61, "band_gap_with_spin_orbit_eV": 6.42, "magnetic_order": "none"}, "run_times": {"this_property": ["HSE06 single point with band energies (3 atoms, 4×4×4 k-mesh, bands at 1 k-point): 16 s on 16 vCPUs (AMD EPYC).", "HSE06+SOC single point with band energies (3 atoms, 4×4×4 k-mesh, bands at 1 k-point): 67 s on 16 vCPUs (AMD EPYC).", "Together these used 22 vCPU-minutes."]}}